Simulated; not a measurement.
{"subject": "Diffusion of one Ti adatom at a close-packed step of Au(100)", "series": ["Adatoms at a close-packed step of Au(100), in which the adatom changes", "Ti adatoms at a close-packed step of metals' fcc (100) faces, in which the substrate's metal changes"], "substrate": "The cell has Au₈₀ and one adatom, in 11.60 × 13.29 Å at 84°, and is 24.1 Å high. It was cut from the fcc crystal (a = 4.101 Å in r²SCAN+rVV10), with close-packed rows along x, and its lowest 40 atoms are held. The slab is the vicinal (9 1 1) face, whose straight steps have no kinks and lie only four or five rows apart. The clean slab was relaxed in each semilocal method, also from one random shake, which found nothing lower by over 0.02 eV. No other reconstruction was tried, whatever the real face does.", "method": {"r²SCAN+rVV10": "Plane-wave PAW in the DFT code, with a cutoff of 450 eV (the middle of a smooth one), 3 × 3 k-points centred on Γ, Gaussian smearing of 0.15 eV extrapolated to zero, and a dipole correction. Spin is collinear, with a free moment. Each site and saddle is converged to 0.03 eV/Å on DFT's own forces, and each saddle's DFT curvature along its path is negative or nearly zero, unless a doubt says otherwise. Forces had an SCF tolerance of 1e-6 eV an atom, which is looser than the default. Each energy had the default, and the program's search for lower electronic states.", "PBEsol": "Converged in the same way at its own lattice constant (-0.4%), with a cutoff of 420 eV. Its points began at r²SCAN+rVV10's, and it had no search of its own for other sites or paths.", "RPBE": "Converged in the same way at its own lattice constant (+2.4%), with a cutoff of 420 eV. r²SCAN+rVV10's points didn't give its barriers, so it had a search of its own, from those paths.", "search": "The learned potential PET-MAD-S v1.6.0 and then PET-OMat-S v1.0.0, corrected to this case's 15 r²SCAN+rVV10 points, proposed the structures. From 18 unlike places it found 1 site and traced 1 path between sites. Exchange with the surface's atoms isn't covered. Every energy here is DFT's, but which sites a saddle joins, and the stability of each point in other directions, rest on that corrected potential.", "left_out": "The energies have no zero-point or thermal part, and no spin–orbit coupling. The cell is neutral, and the surface has no defects but those named."}, "known_errors": ["Against 5 measured barriers along steps, r²SCAN+rVV10's median error is 35% (0.27 eV), and against 10 measured Ehrlich–Schwoebel barriers it is 0.15 eV (120% of their mean size), with 0.68 eV the worst. PBEsol's are 39% and 136%, and RPBE's 30% and 98%. Always guessing the median measured value would err by 18% and 0.05 eV (44%), so both miss our marks. It was noticed afterwards that one measured descent probably counts from a trap at the step's brink. Counted so, r²SCAN+rVV10's median error falls to 0.10 eV (85%), which still misses. Real steps have kinks, at which descent can be easier. On flat faces, mostly of metals, r²SCAN+rVV10's barriers have a median error of 26% against 87 measurements, which misses our mark of 20%.", "Against 26 measured adsorption energies of metal atoms, nearly all on metals, r²SCAN+rVV10's median error is 26% (0.53 eV; always guessing the measured median gives 15%), and it binds too strongly in 21. That misses our mark of 10%.", "A harder search from other starts, begun on another potential, was made for 7 random cases of this sort (1 slower one had not ended, and may do worse). It changed none of 27 barriers by over 0.03 eV, and 1 more had a value in only one of the searches. Rearranged structures are only met by chance, and it met one over 0.1 eV below the usual search's lowest in none of those cases.", "In 4 random cases at steps, one more layer with a finer k-mesh and more vacuum changed barriers by a mean of 0.02 eV (4% of their mean size) and at most 0.05 eV, and adsorption energies by a mean of 0.01 eV (1% or less of their mean size) and at most 0.01 eV. It changed one case's Ehrlich–Schwoebel barriers by more, from +0.09 to -0.06 eV by a hop, and from -0.07 to -0.16 by exchange. Wider terraces weren't tried. "], "meanings": "An adsorption energy is from the clean slab and the free atom, and is negative where the atom binds. The terrace's hop runs along the step, between the first and second rows behind the edge's own. A barrier for descending counts from the lowest site at the brink, or from the terrace's if the brink has none. An Ehrlich–Schwoebel barrier is the descent's saddle less that of the terrace's hop. In an exchange the adatom takes the place of an atom of the edge, and pushes it out to the step's foot. Exchange on the terrace and along the foot isn't covered, though on some (100) faces it is the terrace's easier move.", "doubts": ["Some of these results are doubtful; see the notes after them."], "energies_eV": {"barrier for hopping along the step's foot": {"r²SCAN+rVV10": 0.515, "PBEsol": 0.643, "RPBE": 0.283}, "adsorption energy at the step's foot": {"r²SCAN+rVV10": -4.703, "PBEsol": -5.451, "RPBE": -4.267}}, "not_found": ["r²SCAN+rVV10 has no barrier for hopping on the terrace, as its search found no stable site or no path for that.", "RPBE has no barrier for hopping on the terrace, as its search found no stable site or no path for that.", "r²SCAN+rVV10 has no barrier for descending by a hop, as its search found no stable site or no path for that.", "RPBE has no barrier for descending by a hop, as its search found no stable site or no path for that.", "The adsorption energy in the rearranged structure isn't given in r²SCAN+rVV10, as a structure that it uses has a whole endless row of the surface slid along, which only so small a cell allows."], "agreement_between_methods": ["The barrier for hopping along the step's foot spans 0.360 eV among these 3 methods, or 75% of their mean size.", "The adsorption energy at the step's foot spans 1.184 eV among these 3 methods, or 25% of their mean size.", "They agree on the sign of each energy that more than one of them gives."], "rates_per_second": {"about": "At 25, 100, 250 and 400 °C, for crossing one copy of that saddle from the site that its barrier counts from, by transition-state theory with no tunnelling or recrossing. Every method takes r²SCAN+rVV10's prefactors, which treat the adatom alone, on a held slab, as a quantum harmonic oscillator. The prefactors haven't been checked against measurements, and an error of 0.1 eV in a barrier changes a rate 49-fold at 25 °C and 5.6-fold at 400 °C.", "hopping along the step's foot": {"prefactor": "4.4e12, 4.4e12, 4.4e12, 4.4e12 (from vibrations of 4.5, 5.0 and 5.1 THz at the site, and 4.5 and 5.9 THz across the saddle)", "r²SCAN+rVV10": "8.7e3, 4.9e5, 4.8e7, 6.1e8", "PBEsol": "6.0e1, 9.1e3, 2.8e6, 6.7e7", "RPBE": "7.3e7, 6.6e8, 8.2e9, 3.3e10", "fastest_over_slowest": "1.2e6, 7.3e4, 2.9e3, 5.0e2"}}, "sites_and_saddles_in_r²SCAN+rVV10": {"site at the step's foot": {"nearest_neighbours_A": "2 Au at 2.64, 2 Au at 2.66, 1 Au at 2.83", "distance_beyond_the_edge's_row_A": 3.01, "height_over_the_edge's_row_A": -0.23, "most_displaced_atom_of_the_slab": "Au, by 0.20 Å", "adatom's_Bader_charge_e": 1.37, "adatom's_Hirshfeld_moment_muB": 1.53, "cell's_moment_muB": 1.77, "change_in_the_work_function_eV": -0.34, "atoms_around_the_adatom_A": "Ti 0.00 0.00 0.00; Au -1.61 -1.08 -1.79; Au 1.61 -1.08 -1.79; Au 1.52 1.78 -1.25; Au -1.53 1.78 -1.24; Au 0.00 -2.83 -0.22; Au 0.00 0.53 -3.59"}, "saddle along the step's foot": {"nearest_neighbours_A": "1 Au at 2.54, 1 Au at 2.70, 2 Au at 2.78", "distance_beyond_the_edge's_row_A": 2.51, "height_over_the_edge's_row_A": 0.16, "most_displaced_atom_of_the_slab": "Au, by 0.49 Å", "adatom's_Bader_charge_e": 1.34, "adatom's_Hirshfeld_moment_muB": 1.61, "cell's_moment_muB": 1.84, "change_in_the_work_function_eV": -0.45, "adatom's_rough_share_of_the_motion_along_the_path": 0.88, "atoms_around_the_adatom_A": "Ti 0.00 0.00 0.00; Au -0.02 -0.61 -2.46; Au -0.01 2.24 -1.52; Au -1.43 -2.34 -0.46; Au 1.42 -2.35 -0.46; Au 2.86 -0.40 -1.85; Au -2.89 -0.40 -1.86; Au 2.86 2.35 -1.64; Au -2.88 2.36 -1.63"}, "rearranged structure": {"nearest_neighbours_A": "3 Au at 2.67, 2 Au at 2.68, 1 Au at 2.69, 1 Au at 2.86, 1 Au at 2.87", "distance_beyond_the_edge's_row_A": 3.19, "height_over_the_edge's_row_A": -1.63, "most_displaced_atom_of_the_slab": "Au, by 1.96 Å, with its neighbours 1 Au at 2.67, 1 Ti at 2.68, 1 Au at 2.73, 1 Au at 2.77, 1 Au at 2.80, 2 Au at 2.95 Å", "adatom's_Bader_charge_e": 1.63, "adatom's_Hirshfeld_moment_muB": 0.64, "cell's_moment_muB": 0.88, "change_in_the_work_function_eV": 0.01, "atoms_around_the_adatom_A": "Ti 0.00 0.00 0.00; Au 1.44 0.15 -2.24; Au -1.45 0.15 -2.24; Au -1.35 -2.30 0.22; Au 1.37 2.08 0.99; Au -1.40 2.07 0.98; Au 1.39 -2.30 0.15; Au 2.84 -0.06 0.34; Au -2.85 -0.08 0.32; Au 1.45 2.96 -1.83; Au -1.45 2.95 -1.83; Au -1.45 -2.64 -2.74; Au 1.45 -2.65 -2.77"}}, "clean_surface": {"work_function_eV": {"r²SCAN+rVV10": 5.13, "PBEsol": 5.18, "RPBE": 4.89}}, "free_atom": {"moment_muB": {"r²SCAN+rVV10": 4.0, "PBEsol": 4.0, "RPBE": 3.7}, "note": "Each is that method's lowest state, while the real atom has 2 unpaired electrons (by ASE's table)."}, "notes_on_the_results": {"doubts": ["RPBE converged on a lower minimum than the one given, which the search's last paths don't include, so it may have missed a lower site.", "The search met a structure in which the atom has gone beneath the surface, or displaced or reacted with its atoms, and which is 0.79 eV lower in r²SCAN+rVV10 and 1.51 eV lower in RPBE. So any barriers are those of a metastable adatom, and the barrier to that structure, which wasn't calculated, may be lower.", "The separate search in RPBE gave a lower barrier for hopping along the step's foot. Its saddle isn't quite r²SCAN+rVV10's, so the difference may be a missed path's, and not the functional's.", "At the rearranged structure an atom far from the adatom has moved by 1.5 Å, so its energy probably depends on the cell's size."]}, "run_times": ["r²SCAN+rVV10 relaxation of a bulk metal in the DFT code (1 atoms): 8 s on 8 vCPUs (AMD EPYC).", "r²SCAN+rVV10 relaxation of a clean slab (80 atoms): 1,035 s on 16 vCPUs (AMD EPYC 9755).", "search for sites and paths on the learned potential PET-MAD-S v1.6.0 (81 atoms): 247 s on 8 vCPUs (AMD EPYC).", "r²SCAN+rVV10 single points that steer the search in the DFT code, 3 runs (81 atoms): 13 to 26 s each on one H100.", "search for sites and paths on the learned potential PET-OMat-S v1.0.0, corrected to the DFT points so far, 7 runs (81 atoms): 43 to 259 s each on 8 vCPUs (AMD EPYC, Intel Xeon).", "r²SCAN+rVV10 points that settle a minimum, and its search for lower states, in the DFT code, 2 runs (81 atoms): 30 to 76 s each on one H100.", "r²SCAN+rVV10 points that settle a saddle, and its search for lower states, in the DFT code (81 atoms): 161 s on one H100.", "r²SCAN+rVV10 single point of a clean slab, with the search for lower states, in the DFT code (80 atoms): 721 s on 16 vCPUs (AMD EPYC).", "r²SCAN+rVV10 states of a free atom in the DFT code (1 atoms): 146 s on 8 vCPUs (AMD EPYC).", "r²SCAN+rVV10 single points for the adatom's vibrations in the DFT code, 2 runs (81 atoms): 99 to 105 s each on one H100.", "PBEsol relaxation of a bulk metal in the DFT code (1 atoms): 7 s on 8 vCPUs (AMD EPYC).", "PBEsol relaxation of a clean slab, 2 runs (80 atoms): 87 to 817 s each on 16 vCPUs (Intel Xeon 6975P-C, Intel Xeon Platinum 8488C).", "PBEsol single point of a clean slab, with the search for lower states, in the DFT code (80 atoms): 424 s on 16 vCPUs (Intel Xeon 6975P-C).", "PBEsol states of a free atom in the DFT code (1 atoms): 24 s on 8 vCPUs (AMD EPYC).", "PBEsol points that settle a minimum, and its search for lower states, in the DFT code (81 atoms): 48 s on one H100.", "PBEsol points that settle a saddle, and its search for lower states, in the DFT code (81 atoms): 56 s on one H100.", "RPBE relaxation of a bulk metal in the DFT code (1 atoms): 7 s on 8 vCPUs (AMD EPYC).", "RPBE relaxation of a clean slab, 2 runs (80 atoms): 122 to 603 s each on 16 vCPUs (AMD EPYC 9755).", "RPBE single point of a clean slab, with the search for lower states, in the DFT code (80 atoms): 672 s on 16 vCPUs (AMD EPYC 9755).", "RPBE states of a free atom in the DFT code (1 atoms): 65 s on 8 vCPUs (AMD EPYC).", "RPBE points that settle a minimum, and its search for lower states, in the DFT code, 3 runs (81 atoms): 41 to 51 s each on one H100.", "RPBE points that settle a saddle, and its search for lower states, in the DFT code, 3 runs (81 atoms): 36 to 57 s each on one H100.", "RPBE single points that steer the search in the DFT code, 4 runs (81 atoms): 14 to 22 s each on one H100."]}